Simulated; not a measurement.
{"step": "SiH4* + I* → SiH3* + HI*", "face": "tetragonal MoSi₂(112)", "about": "Part of a network of reactions for the thermal atomic layer deposition of MoSi2 on itself. The slab was cut from the crystal at rev-vdW-DF2's lattice (a = 3.215, c = 7.867 Å), and is 8.3 Å thick, with its lowest 57% of atoms held and Si outermost. In rev-vdW-DF2 it had the lowest surface energy of 19 endings of 9 low-index faces that aren't polar, each in its smallest cell, at chemical potentials midway between those of the film's equilibria with its two neighbouring solids. In rev-vdW-DF2's tests of this slab with Cl, CO and an adatom, a finer k-mesh than the energies' moved an energy of adsorption by up to 0.02 eV (1.8%), a wider cell (where the site was the same) by 0.03 eV (2.3%), and more held layers by 0.09 eV (7.4%), where the percentages are of those energies' mean size. Its outer atoms shift off their symmetric places, in patterns that lie within 0.02 eV a cell of one another. The film is taken to be this form of the crystal, though it may grow in another, or be amorphous.", "method": "Plane-wave PAW DFT in our DFT code. rev-vdW-DF2 made the structures and vibrations, from starts that learned potentials proposed, and r²SCAN+rVV10, optB88-vdW and RPBE are single points on those structures. optB88-vdW is close kin to rev-vdW-DF2, so their agreement shows little, and RPBE has no dispersion, so it binds large fragments too weakly. A star marks what is adsorbed. Each fragment is alone in its cell on a clean face, where a film that grows is crowded and rough. Energies are electronic, with no zero-point energy unless they say so. The slab is Mo24Si60, with its lowest 48 atoms held, in a cell of 1.24 nm² by 25 Å, with a dipole correction. Its k-mesh is 2×2 shifted for structures and 3×3 for energies, which are extrapolated from a Gaussian smearing of 0.2 eV. Each energy had a search for lower electronic states. rev-vdW-DF2's also tested for a magnet, and the other methods have spin only where it found one. Wavenumbers are with the slab held still, so by the reduced mass the stretch of a bond to one of its atoms is too low, by up to about half where that atom is much the lighter. Reactants and products are each at their lowest found, and apart, from runs that aren't among those timed here. For a metal complex that any cycle doses, a whole silane, H2, O2, O3 and N2O, that is only among the forms in which it lands from the gas. Atoms count as bonded within 1.22 times the sum of their covalent radii plus 0.1 Å, and hollows of different stacking aren't told apart.", "search": "The learned potential PET-MAD began 18 scans and 40 guesses with the bonds half made, and refined the lowest, which it also tried at 24 other places. Another learned potential climbed from 32 copies of the lowest tops. DFT tried 3 of the lowest paths, and a lower one may exist. Moves between sites and conformers are taken to be faster than the step. One calculator jumped between all these structures, which is the likely cause of any warning on its trajectory's energy.", "known_errors": ["Against 15 barriers of small molecules on Ru, Rh, Ir and NiAl, derived from measurements (three are those of functionals that match molecular beams, one of them RPBE), the mean absolute error was 0.41 eV (46% of the mean size) in rev-vdW-DF2, 0.50 (55%) in r²SCAN+rVV10, 0.35 (39%) in optB88-vdW and 0.16 (18%) in RPBE. On average rev-vdW-DF2 put the 7 from the gas 0.56 eV (77%) too low, the 5 splittings on the surface 0.29 eV (31%) too low and the 3 recombinations 0.28 eV (22%) too high. In rev-vdW-DF2, 29 differences between them of over 0.2 eV (0.87 on average) were 58% off, and 86% had the right sign. So rev-vdW-DF2 missed our pass mark (0.2 eV and 25%, with differences under 50% off and 85% right in sign). RPBE met it. Trends between faces are barely tested. No measured case had a halogen, a precursor or a large ligand, or was on Mo or a silicide.", "A random 162 steps were searched again on PET-MAD alone, about three times as hard and from another seed. In rev-vdW-DF2 its top was over 0.1 eV lower (about 14% of a typical barrier) in 24, and that much higher in 11. Only 10 of the lower ones were converged saddles that lead to the products, and those were at most 0.5 eV lower.", "As a test of the program alone, VASP made r²SCAN+rVV10 single points on the same structures for 1099 steps of smaller fragments without spin. Its barriers differed from our DFT code's by a mean 0.004 eV (0.6% of their mean size), and by at most 0.03."], "outcome": "The top is a saddle that was converged on DFT's forces, with a negative curvature along its mode. DFT relaxations from its two sides gave the structures before and after it. Those could stop at 0.05 eV/Å, so either may be a shelf and no true minimum.", "top_above_the_reactants_eV": {"rev-vdW-DF2": 1.11, "r²SCAN+rVV10": 1.14, "optB88-vdW": 1.21, "RPBE": 1.29, "range": "0.18 eV, 15% of their mean size (0.10 eV without RPBE)"}, "reaction_energy_eV": {"rev-vdW-DF2": 0.7, "r²SCAN+rVV10": 0.73, "optB88-vdW": 0.75, "RPBE": 0.73, "range": "0.05 eV, 7% of their mean size (0.05 eV without RPBE)", "signs": "agree"}, "rates": {"about": "By transition-state theory, at kT/h over the highest in free energy of the top and the two sides, with no tunnelling, diffusion or count of equivalent paths. Where two fragments meet, a constant is per site, and is to be multiplied by both coverages. The adsorbate's atoms vibrate harmonically on a rigid slab, with imaginary modes and those under 50 cm⁻¹ raised to that, which understates the entropy of what is loosely bound.", "°C": [200, 300, 400], "forward": {"rev-vdW-DF2_zero_point_change_to_the_top_eV": -0.11, "rev-vdW-DF2_prefactor_over_the_top_at_300_°C_per_s": "2.0e+11", "log10_rate_constant_per_s": {"rev-vdW-DF2": [0.6, 2.5, 3.8], "r²SCAN+rVV10": [0.3, 2.2, 3.6], "optB88-vdW": [-0.5, 1.6, 3.0], "RPBE": [-1.3, 0.9, 2.5], "range": [1.9, 1.6, 1.3], "range_without_RPBE": [1.1, 0.9, 0.8]}}, "backward": {"rev-vdW-DF2_zero_point_change_to_the_top_eV": -0.06, "rev-vdW-DF2_prefactor_over_the_top_at_300_°C_per_s": "6.8e+11", "log10_rate_constant_per_s": {"rev-vdW-DF2": [8.2, 8.9, 9.3], "r²SCAN+rVV10": [8.2, 8.8, 9.3], "optB88-vdW": [7.6, 8.3, 8.9], "RPBE": [6.6, 7.5, 8.2], "range": [1.6, 1.4, 1.1], "range_without_RPBE": [0.6, 0.6, 0.4]}}}, "in_rev-vdW-DF2": {"apart": {"SiH4*": "no bond to the slab", "I*": "I to 1 Si", "HI*": "no bond to the slab", "SiH3*": "Si to 1 Si"}, "along_the_path": {"before": {"eV_against_the_top_on_the_structures_mesh": -1.13, "parting_Si1–H5_Å": 1.5, "forming_H5–I6_Å": 4.45, "bonded": "I to 1 Si"}, "top": {"eV_against_the_top_on_the_structures_mesh": 0.0, "parting_Si1–H5_Å": 1.88, "forming_H5–I6_Å": 1.94, "bonded": "Si to 1 Si; I to 1 Si"}, "after": {"eV_against_the_top_on_the_structures_mesh": -0.34, "parting_Si1–H5_Å": 3.37, "forming_H5–I6_Å": 1.65, "bonded": "Si to 1 Si"}}, "at_the_top": {"bonds_to_the_slab_Å": {"Si1–Si(s)": [2.5], "I6–Si(s)": [2.96]}, "own_bonds_Å": {"Si1–H2": 1.5, "Si1–H3": 1.5, "Si1–H4": 1.49, "Si1–H5": 1.88, "H5–I6": 1.94}, "bader_charge_e": -0.16, "bader_charges_e": {"Si1": 2.0, "H2": -0.63, "H3": -0.64, "H4": -0.64, "H5": -0.09, "I6": -0.17}, "work_function_eV": {"clean": 4.58, "with_it": 4.57}, "largest_move_of_a_slab_atom_Å": 0.17, "wavenumbers_cm-1": "582i 23 36 53 77 145 212 241 421 437 653 783 861 902 923 2076 2133 2165", "structure_Å": "Si1 0.00 0.00 2.47; H2 1.19 -0.85 2.11; H3 -0.79 -0.74 3.50; H4 0.51 1.30 2.99; H5 -1.56 0.91 1.94; I6 -2.80 2.19 2.70; Si(s) -0.70 0.06 0.07; Si(s) -3.69 3.09 0.02"}}, "notes": ["SiH4* is taken as it lands from the gas, with no full bond from its Si to the slab. A form with one may be much lower, and may be the one in which it lands on another face."], "run_times": ["a search for a fragment's poses with the learned potential PET-MAD (89 atoms): 135 s on 16 vCPUs (AMD EPYC).", "a search for a step's saddles with the learned potential PET-MAD (90 atoms): 2,282 s on 16 vCPUs (AMD EPYC).", "rev-vdW-DF2 search for a saddle and its ends in our DFT code, with the learned potential PET-MAD choosing the steps, 2 runs (90 atoms): 580 to 629 s each on 16 vCPUs (AMD EPYC).", "rev-vdW-DF2 relaxation of a slab in our DFT code (84 atoms): 23 s on 16 vCPUs (AMD EPYC).", "rev-vdW-DF2 single point on a slab in our DFT code, with a search for lower electronic states, 3 runs (84 to 90 atoms): 16 to 226 s each on 16 vCPUs (AMD EPYC).", "r²SCAN+rVV10 single point on a slab in our DFT code, with a search for lower electronic states, 2 runs (84 to 90 atoms): 92 to 162 s each on 16 vCPUs (AMD EPYC).", "optB88-vdW single point on a slab in our DFT code, with a search for lower electronic states, 2 runs (84 to 90 atoms): 29 to 38 s each on 16 vCPUs (AMD EPYC).", "RPBE single point on a slab in our DFT code, with a search for lower electronic states, 2 runs (84 to 90 atoms): 39 to 41 s each on 16 vCPUs (AMD EPYC).", "searches for saddles and their ends with a learned potential, and not DFT (90 atoms): 24 s on one shared H100.", "rev-vdW-DF2 force constants of an adsorbate by finite differences in our DFT code (90 atoms): 401 s on 16 vCPUs (AMD EPYC)."]}